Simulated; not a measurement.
{"material": "amorphous Si₆₀Zn₄₀ oxide", "nominal_atomic_percent": {"O": 61.54, "Si": 23.08, "Zn": 15.38}, "how_its_cells_were_made": "The learned potential PET-MAD-S 1.6 cooled 6 melts of about 100 atoms (starting temperature 3700 to 4300 K) at 81 to 94 K/ps, with its pressure corrected to DFT's, to 45% of their starting temperature, and then to 300 K in a few ps. VASP, in r²SCAN+rVV10 without spin, then relaxed each glass's atoms and volume at 0 K. Springs kept the hot anions from pairing. So fast a quench leaves more disorder than a real glass has, and the composition may really crystallise or unmix.", "cells": 6, "density": {"method": "The volume that VASP's r²SCAN+rVV10 gave after the learned potential's quench.", "known_error": "It was 4% from the measured density (root mean square) in 45 oxide glasses and dense films.", "g_per_cm3": 3.23}, "thermal_conductivity": {"method": "Calculated by the harmonic theory of Allen and Feldman, in r²SCAN+rVV10 without spin, by our plane-wave PAW DFT code. That relaxed each cell's atoms again at its volume, to 0.003 eV/Å, and found its force constants by perturbation theory, at 500 eV and Γ. They were interpolated to 4×4×4 wavevectors, with the long-ranged forces of the Born charges. A mode's diffusivity sums its couplings to the others by the heat flux, and we gave that sum's delta function a Gaussian's standard deviation of 1.3 to 1.4 meV, which is four spacings of the lower half of the modes. The modes have Bose–Einstein statistics, and the structure is frozen at every temperature. Anharmonicity, the long free paths of sound waves, any electrons' heat and a film's interfaces are left out.", "known_error": "It usually reads low, and it failed its check on films. For about 55 bulk oxide glasses at room temperature, it gave a median 0.8 of the measured value, and 0.65 to 1.1 for eight in ten. About a quarter of those were measured as diffusivities, which we multiplied by our own heat capacities. For 19 oxide and nitride films the median was 0.8 too, but that range was 0.5 to 1.6, and it predicted the changes between one laboratory's films no better than assuming none. In–Zn and In–Ga–Zn oxides read 0.45 to 0.75, and no oxide of Hf or Zr could be checked. Other temperatures are nearly unchecked, and the cold values can be much lower still, as Si₃N₄'s was at 100 K.", "numerical_tests": "In tests on three to fourteen oxide cells each, other k-points, a higher cutoff or HSE06 moved the value at 300 K by under 2%. Twice the atoms moved Al₂O₃'s by 2%, and SiO₂'s by −1 ± 8%. VASP's force constants, with our own sum, agreed within 3% in two cells.", "at_300_k_w_per_m_k": 0.692, "its_standard_error_over_the_cells": 0.02, "by_cell_at_300_k_w_per_m_k": {"1": 0.784, "2": 0.667, "3": 0.626, "4": 0.693, "5": 0.709, "6": 0.672}, "thermal_diffusivity_at_300_k_mm2_per_s": 0.346, "by_temperature_w_per_m_k": {"100 K": 0.387, "150 K": 0.507, "200 K": 0.589, "250 K": 0.648, "300 K": 0.692, "400 K": 0.753, "500 K": 0.792, "600 K": 0.817}}, "minimum_thermal_conductivity": {"method": "Cahill and Pohl's formula, for comparison, with the speeds of sound from Voigt's averages of VASP's r²SCAN+rVV10 elastic constants. For those a learned potential proposed how the ions follow a strain.", "known_error": "For about 75 oxides and nitrides, the value at 300 K was a median 1.0 times the measured one, and 0.7 to 1.6 for eight in ten. Such cells' Young's moduli average about a fifth under the measured ones, so the speeds are probably a tenth low.", "longitudinal_and_transverse_speeds_km_per_s": [5.07, 2.88], "at_300_k_w_per_m_k": 0.95, "at_high_temperature_w_per_m_k": 1.1}, "thermodynamics": {"method": "Our harmonic sums over the same r²SCAN+rVV10 modes of our DFT code, at constant volume.", "known_error": "They weren't checked against measurements. They leave out anharmonicity, expansion, the glass transition and the configurational entropy.", "heat_capacity_j_per_g_k": {"100 K": 0.257, "150 K": 0.378, "200 K": 0.476, "250 K": 0.555, "300 K": 0.619, "400 K": 0.714, "500 K": 0.777, "600 K": 0.819}, "vibrational_entropy_at_300_k_j_per_k_and_mole_of_atoms": 17.3, "zero_point_energy_mev_per_atom": 90.0}, "vibrations": {"method": "Our sums over the same harmonic r²SCAN+rVV10 modes and Allen–Feldman diffusivities of our DFT code, with the cells pooled. A participation ratio is 1 where all atoms share a mode's energy equally.", "known_error": "They weren't checked against measurements. In four cells of various glasses, VASP's wavenumbers agreed within about 5 cm⁻¹ (root mean square). So small a cell describes the lowest band poorly, and overstates a localised mode's participation ratio.", "columns": ["per cent of the modes", "their mean diffusivity in mm²/s", "per cent of the conductivity at 300 K", "their mean participation ratio at Γ", "per cent of the infrared intensity at Γ, by the Born charges of every cell"], "by_wavenumber_per_cm": {"0 to 100": [9.1, 0.606, 24.0, 0.26, 0.6], "100 to 200": [15.8, 0.467, 31.3, 0.37, 2.0], "200 to 300": [12.7, 0.337, 16.9, 0.41, 3.0], "300 to 400": [11.7, 0.261, 10.7, 0.41, 4.4], "400 to 500": [11.5, 0.228, 8.0, 0.39, 9.7], "500 to 600": [8.1, 0.177, 3.7, 0.24, 7.5], "600 to 700": [4.5, 0.144, 1.4, 0.24, 3.2], "700 to 800": [4.4, 0.181, 1.3, 0.24, 4.0], "800 to 900": [4.0, 0.086, 0.5, 0.12, 8.2], "900 to 1000": [6.4, 0.132, 0.8, 0.13, 21.5], "1000 to 1100": [6.9, 0.189, 1.0, 0.15, 22.8], "1100 to 1200": [4.3, 0.228, 0.6, 0.11, 11.8], "1200 to 1300": [0.5, 0.088, 0.0, 0.03, 1.4]}}, "dielectric_response": {"method": "Perturbation theory in r²SCAN+rVV10 by our DFT code, on a shifted 2×2×2 mesh, with the ions' part from the harmonic modes at Γ. One soft mode can dominate that part in a cell, so these are medians over every cell.", "known_error": "These weren't themselves checked against measurements. In 356 oxide cells both constants were a median 2% above those of a method in VASP, whose static constant erred by about 25% against measured oxides. That one was 1.6 to 1.8 times too high for five of nine films with much La or Zr, and only 0.4 to 0.6 of the four highest measured constants, those of Nb₂O₅, SrTa₂O₆, LaLuO₃ and a bismuth borate.", "electronic_dielectric_constant": 2.59, "static_dielectric_constant": 6.43, "mean_born_charges_e": {"O": -1.71, "Si": 3.19, "Zn": 2.0}}, "run_times": ["r²SCAN+rVV10 relaxation, perturbation theory with a field and Allen–Feldman sums in our DFT code, 6 runs (99 to 101 atoms): 352 to 523 s each on 16 vCPUs (AMD EPYC)."]}